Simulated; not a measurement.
{"formula": "Pt2Cu2Zn7", "space_group": "Imm2", "property": "relaxed structure and formation energy", "method": {"name": "r²SCAN", "program": "our DFT code", "known_error": "On alloys and other crystals with few anions or none in our tests, it missed measured formation enthalpies by 0.05 eV per atom and volumes by 1.5% on average. Its competing phases and elements may have used any of our builds. Put on one zero, their energies agreed within 0.13 meV per atom in nine of ten, but about one magnetic run in fifty ended in another state."}, "notes": ["The values with spin–orbit coupling rest on a further run, with no atom moved. All the others leave it out. In our tests on six compounds, our DFT code and VASP differed by 0.01 eV per atom on average in the coupling's effect on the formation energy.", "The hull is built from a list of measured and predicted phases of these elements, in the same method. Most of those were relaxed by a learned potential and then loosely by DFT, which in a few left the potential's cell as it was.", "In our tests the cohesive energies of 22 transition metals missed by 0.4 eV per atom on average, and a compound carries its elements' errors in proportion.", "The states at the Fermi level are averaged over about 0.1 eV.", "A label such as Cu1 counts that element's sites, in the structure's order.", "The formation energy is relative to fcc Pt, fcc Cu and hcp Zn.", "Our list of phases has no other structure of this formula, so none was compared."], "caution": "Some of these results are doubtful; see the notes after them.", "values": {"formation_energy_eV_per_atom": -0.298, "energy_above_hull_meV_per_atom": 46, "cohesive_energy_eV_per_atom": 2.98, "band_gap_eV": 0.0, "states_at_fermi_level_per_eV_per_atom": 0.27, "unenhanced_sommerfeld_coefficient_mJ_per_K2_per_mol_of_atoms": 0.63, "density_g_per_cm3": 10.46, "volume_Å3_per_atom": 14.06, "magnetic_order": "none", "formation_energy_with_spin_orbit_eV_per_atom": -0.286, "band_gap_with_spin_orbit_eV": 0.0, "states_at_fermi_level_with_spin_orbit_per_eV_per_atom": 0.27, "dimensions_of_bonding": 3, "is_polar": true, "nearest_neighbours_Å": {"Pt–Zn": 2.48, "Cu–Zn": 2.5}, "neighbours": {"Pt": "9 Zn at 2.48 to 2.71 Å and 1 Cu at 2.83 Å", "Cu1": "7 Zn (1 at 2.50, 2 at 2.53 and 4 at 2.56 Å) and 2 Cu at 2.58 Å", "Cu2": "8 Zn (4 at 2.54, 2 at 2.57 and 2 at 2.72 Å), 2 Cu at 2.58 Å and 2 Pt at 2.83 Å [anticuboctahedron]", "Zn1": "2 Pt at 2.48 Å, 1 Cu at 2.50 Å and 10 Zn (4 at 2.74, 2 at 2.79 and 4 at 3.09 Å)", "Zn2": "3 Cu (1 at 2.53 and 2 at 2.54 Å), 2 Pt at 2.62 Å and 6 Zn at 2.63 to 3.04 Å", "Zn3": "3 Pt (1 at 2.55 and 2 at 2.60 Å), 9 Zn at 2.63 to 3.23 Å and 1 Cu at 2.72 Å", "Zn4": "3 Cu (2 at 2.56 and 1 at 2.57 Å), 3 Pt (1 at 2.62 and 2 at 2.71 Å) and 5 Zn (3 at 2.67 to 2.71 and 2 at 3.09 Å)"}, "lowest_mixture_of_other_formulas": [{"formula": "PtZn3", "space_group": "I4/mmm", "share_of_atoms": 0.727, "formation_energy_eV_per_atom": -0.441, "structure_is_from": "the Materials Project"}, {"formula": "Cu3Zn", "space_group": "Pm-3m", "share_of_atoms": 0.21, "formation_energy_eV_per_atom": -0.076, "structure_is_by_analogy": true}, {"formula": "Cu5Zn8", "space_group": "I-43m", "share_of_atoms": 0.062, "formation_energy_eV_per_atom": -0.126, "structure_is_from": "the Materials Project"}], "energy_above_that_mixture_meV_per_atom": 46}, "structure": {"cell": {"a": 4.144, "b": 10.528, "c": 7.092}, "sites": [["Pt", "4d", 0, 0.2314, 0], ["Cu", "2a", 0, 0, 0.2851], ["Cu", "2b", 0, 0.5, 0.0019], ["Zn", "2a", 0, 0, 0.9325], ["Zn", "4d", 0, 0.1275, 0.5871], ["Zn", "4d", 0, 0.3502, 0.314], ["Zn", "4d", 0, 0.3711, 0.694]], "relaxed_in": "r²SCAN", "before_relaxation": {"source": "a calculated one from the Alexandria database", "space_group": "Imm2", "cell": {"a": 4.167, "b": 11.299, "c": 6.827}, "sites": [["Pt", "4d", 0, 0.2117, 0], ["Cu", "2a", 0, 0, 0.2136], ["Cu", "2b", 0, 0.5, 0.0038], ["Zn", "2a", 0, 0, 0.8387], ["Zn", "4d", 0, 0.1395, 0.5059], ["Zn", "4d", 0, 0.3564, 0.295], ["Zn", "4d", 0, 0.3641, 0.7036]]}}, "notes_on_the_results": {"notes": ["DFT reaches this structure both by itself and after a learned potential has taken the relaxation's first steps. No distortion of lower symmetry was looked for, except any that an order of spins or orbitals brings, so the crystal may be unstable against one.", "The crystal's relaxation moved far from the starting structure.", "No lower state came from starting with parallel or opposed spins."]}, "run_times": {"relaxation_and_ground_state": ["The learned potential PET-MAD, first guess at the structure, which DFT may not use (11 atoms): 12 s on 4 vCPUs (AMD EPYC).", "Our DFT code, r²SCAN single point, 7 runs (11 atoms): from 20 s (72 k-points, spin-polarised) to 49 s (576 k-points) on 4 vCPUs (AMD EPYC), summing to 3.7 min.", "Our DFT code, r²SCAN single point, 5 runs (spin-polarised, light settings): from 30 s to 39 s (both of those: 22 atoms, 144 k-points) on 16 vCPUs, summing to 3.0 min.", "Our DFT code, r²SCAN relaxation, 2 runs (11 atoms): 15 s (576 k-points, 4 steps) and 21 s (288 k-points, 8 steps) on 16 vCPUs (AMD EPYC).", "Our DFT code, r²SCAN relaxation, 2 runs (11 atoms, 8 steps): 34 s (96 k-points) and 44 s (128 k-points) on 4 vCPUs (AMD EPYC).", "Our DFT code, r²SCAN single point with band energies (11 atoms, 288 k-points, bands at 244 k-points): 21 s on 16 vCPUs (AMD EPYC).", "Our DFT code, r²SCAN single point with density of states (11 atoms, 135 k-points, 1,080-point k-mesh for the density of states): 14 s on 16 vCPUs (AMD EPYC).", "Our DFT code, r²SCAN+SOC single point with density of states (11 atoms, 135 k-points, 1,080-point k-mesh for the density of states): 46 s on 16 vCPUs (AMD EPYC).", "Together these used 1.7 vCPU-hours."]}}